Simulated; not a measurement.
{"formula": "Sr4AgAuN2", "space_group": "Amm2", "property": "orbital make-up of the electronic states", "method": {"name": "r²SCAN, with Löwdin's projections of the states", "program": "our DFT code", "known_error": "In our tests on 61 crystals, our DFT code and VASP agreed within 0.05 eV on a centre and 1 point on a share nine times in ten, but another choice of orbitals often changes a share by 10 to 60% of itself, and typically moves a centre by 0.1 eV, or by 0.3 for an early metal's d and 0.7 for a metal's p."}, "notes": ["Our DFT code projects the states on free atoms' orbitals, made orthogonal by Löwdin's method, and our own script averages over energy, so counts and shares are approximate.", "A shell's centre is the mean energy of the middle 80% of its filled states, over all its element's atoms, and its marks are the means around their 10% and 90% points. Its count includes its share of the bonds, so a formally empty shell has one too.", "What a shell has below the lowest energy that is counted, as in the 2s bands of N, O and F, is left out, so its count can be short.", "Energies are from the Fermi level, and states are counted down to −12 eV. A shell may have gaps between its marks, so its centre is a mean and needn't be a level. Weight in a distant band can pull a mark far out, and the centre too.", "Densities of states are of both spins, and are converged to about 5%, except beside narrow peaks and in dips. Those at the Fermi level are averaged over about 0.1 eV, so beside a steep edge they take in its tail.", "The rest of the states lies in shells that aren't named, such as most elements' outer s, or in no orbital, as between the atoms. Most metals' empty p shells aren't projected on, so their neighbours' counts and shares take in part of that weight.", "The empty d shell of Sr is projected on for the shares, and not for the counts.", "The d shell of Sr is wide enough to take in part of the neighbours' states, so its weight at the Fermi level can be too high.", "These states are calculated without spin–orbit coupling, which would split Au 5d."], "caution": "The crystal's structure or ground state is in some doubt; see the notes after the results.", "values": {"filled_shells": {"Ag 4d": {"electrons_per_atom": 9.9, "centre_eV": -4.69, "lower_mark_eV": -5.2, "upper_mark_eV": -3.9}, "Au 5d": {"electrons_per_atom": 9.9, "centre_eV": -4.15, "lower_mark_eV": -5.0, "upper_mark_eV": -3.6}, "N 2p": {"electrons_per_atom": 4.8, "centre_eV": -1.07, "lower_mark_eV": -1.8, "upper_mark_eV": -0.6}}, "states_at_the_fermi_level_per_eV_per_atom": 0.046, "mean_states_per_eV_per_atom_in_ranges_from_the_fermi_level": {"−1.5 to 0 eV": 0.85, "−0.3 to 0 eV": 0.12, "0 to 0.3 eV": 0.09, "0 to 1.5 eV": 0.33}, "shares_at_the_fermi_level_percent": {"Sr 4d": 36, "N 2p": 26, "Au 5d": 1, "Ag 4d": 1, "the rest": 36}, "states_at_the_fermi_level_per_eV_per_atom_of_its_element": {"Sr 4d": 0.033, "Ag 4d": 0.003, "Au 5d": 0.004, "N 2p": 0.048}}, "structure": {"cell": {"a": 5.251, "b": 3.767, "c": 19.255}, "sites": [["Sr", "2a", 0, 0, 0], ["Sr", "2a", 0, 0, 0.1825], ["Sr", "2b", 0.5, 0, 0.3874], ["Sr", "2b", 0.5, 0, 0.5704], ["Ag", "2a", 0, 0, 0.8217], ["Au", "2b", 0.5, 0, 0.7485], ["N", "2a", 0, 0, 0.5926], ["N", "2b", 0.5, 0, 0.9776]], "relaxed_in": "r²SCAN", "starting_structure": "a calculated one from the Open Quantum Materials Database"}, "ground_state": {"method": "r²SCAN", "program": "our DFT code", "energy_above_hull_meV_per_atom": 5, "magnetic_order": "none"}, "notes_on_the_results": {"notes": ["Within 1.5 eV of the Fermi level the density of states, per eV and atom and averaged over about 0.1 eV, is highest (2.23) at −0.90 eV. It stays above half of that from −1.18 to −0.68 eV. Within 1.5 eV of the Fermi level it is lowest (0.028) at +0.05 eV.", "The remaining notes are on the crystal's structure and ground state.", "The ground state's bands, in r²SCAN, touch or overlap only slightly, and that functional can close a real gap."]}, "run_times": {"this_property": ["Our DFT code, r²SCAN single point with density of states, 2 runs (8 atoms, 384 k-points, 4,212-point k-mesh for the density of states): 61 to 72 s each on 16 vCPUs (AMD EPYC).", "Of these, the runs added for the analysis of the shells (methods run: r²SCAN) used 16 vCPU-minutes.", "Of these, the runs added for the analysis of the Fermi level (methods run: r²SCAN) used 19 vCPU-minutes.", "A calculation may also rest on runs that weren't added for it."]}}